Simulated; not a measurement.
{"formula": "La2Zr2O7", "space_group": "Cmc2_1", "property": "electronic permittivity and Born charges", "method": {"name": "HSE06 perturbation theory, with the ions held, on the structure from r²SCAN", "program": "dft", "known_error": "In our tests of HSE06 on 19 crystals without moments, the electronic permittivity was typically 2% from the measured one, and at worst 35% too low."}, "notes": ["The indices and the reflectance, at normal incidence, hold well below the gap and above the vibrations, and the polarisability is by Clausius and Mossotti's relation. A single permittivity is a mean over directions, and the single index and the reflectance follow from the mean electronic permittivity. The principal indices are listed lowest first, and the birefringence is their spread.", "Tensors have x along a and y in the plane of a and b, and a Born tensor is that of the atom at its site's listed position, with a row for each direction of the field. An element's sites are numbered in the structure's order.", "The structure's stability wasn't tested in HSE06.", "The remaining notes are on the crystal's structure and ground state.", "The gap in r²SCAN is typically 20 to 30% too narrow, by our tests."], "structure": {"cell": {"a": 4.087, "b": 27.558, "c": 5.79}, "sites": [["La", "4a", 0, 0.0566, 0], ["La", "4a", 0, 0.2161, 0.4416], ["Zr", "4a", 0, 0.3423, 0.4534], ["Zr", "4a", 0, 0.4461, 0.9679], ["O", "4a", 0, 0.0415, 0.4389], ["O", "4a", 0, 0.1483, 0.9399], ["O", "4a", 0, 0.2849, 0.6849], ["O", "4a", 0, 0.2898, 0.195], ["O", "4a", 0, 0.3901, 0.7405], ["O", "4a", 0, 0.4114, 0.2746], ["O", "4a", 0, 0.4861, 0.6374]], "relaxed_in": "r²SCAN", "starting_structure": "a guess, made by putting other elements into another crystal's structure, and relaxing or resizing it with learned potentials"}, "values": {"electronic_permittivity": 4.11, "refractive_index": 2.03, "principal_refractive_indices": [2.011, 2.019, 2.055], "birefringence": 0.044, "reflectance_below_the_gap": 0.115, "electronic_polarisability_Å3_per_formula_unit": 19.8, "electronic_permittivity_tensor": [[4.22, 0, 0], [0, 4.04, 0], [0, 0, 4.08]], "born_charges_e": [{"site": "La1", "mean": 4.02, "tensor": [[4.64, 0, 0], [0, 3.8, -0.33], [0, -0.24, 3.61]]}, {"site": "La2", "mean": 4.1, "tensor": [[4.28, 0, 0], [0, 3.68, 0.15], [0, 0.12, 4.34]]}, {"site": "Zr1", "mean": 5.54, "tensor": [[5.8, 0, 0], [0, 6.23, 0.54], [0, 0.02, 4.6]]}, {"site": "Zr2", "mean": 5.38, "tensor": [[5.27, 0, 0], [0, 4.84, 0.28], [0, 0.37, 6.04]]}, {"site": "O1", "mean": -2.69, "tensor": [[-4.25, 0, 0], [0, -1.65, 0.19], [0, 0.17, -2.17]]}, {"site": "O2", "mean": -2.78, "tensor": [[-4.71, 0, 0], [0, -2.25, 0.2], [0, 0.02, -1.39]]}, {"site": "O3", "mean": -2.69, "tensor": [[-2.23, 0, 0], [0, -3.03, 0.47], [0, 0.25, -2.79]]}, {"site": "O4", "mean": -2.65, "tensor": [[-2.32, 0, 0], [0, -2.72, -0.71], [0, -0.47, -2.92]]}, {"site": "O5", "mean": -2.71, "tensor": [[-1.77, 0, 0], [0, -3.26, -1.51], [0, -1.32, -3.1]]}, {"site": "O6", "mean": -2.77, "tensor": [[-2.12, 0, 0], [0, -2.67, 0.97], [0, 1.25, -3.51]]}, {"site": "O7", "mean": -2.75, "tensor": [[-2.6, 0, 0], [0, -2.95, 0.7], [0, 0.85, -2.7]]}]}, "ground_state": {"method": "r²SCAN", "program": "dft", "energy_above_hull_meV_per_atom": 70, "magnetic_order": "none"}, "notes_on_the_results": {"notes": ["The remaining notes are on the crystal's structure and ground state.", "The crystal lies 70 meV per atom above another structure of this formula, a measured one (COD 2002248) in space group Fd-3m."]}, "run_times": {"this_property": ["HSE06 single point (22 atoms, 15 k-points): 19 s on 16 vCPUs (AMD EPYC).", "HSE06 DFPT permittivity and Born charges with their ground state (22 atoms, 15 k-points): 7.5 min on 16 vCPUs (AMD EPYC).", "Together these used 2.1 vCPU-hours."]}}